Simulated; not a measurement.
{"formula": "TiNiSn", "space_group": "F-43m", "property": "vacancy", "of": {"defect": "Ti vacancy", "charge": 0}, "method": {"name": "r²SCAN supercell, relaxed in a fixed cell", "program": "dft", "known_error": "In 25 pure metals the vacancy's energy was 0.3 eV from the measured one on average and up to 1.1 eV off, and five vacancies other than O's in compounds with a gap were 0.2 to 1.1 eV too low; no alloy or metallic compound was checked, and of magnetic compounds only two oxides, whose O vacancies were 0.3 and 0.9 eV too high."}, "notes": ["It is in a supercell of 60 atoms that repeats every 11.0 Å.", "In the compound the chemical potential of Ti is at most its element's, and wherever it is lower, the vacancy costs less by as much.", "Only the neutral defect was calculated, though in a crystal with a gap a charged one may cost less.", "The values leave out spin–orbit coupling.", "The remaining notes are on the crystal's structure and ground state.", "In an intermetallic compound, boride, carbide or silicide of a transition metal, the gap in r²SCAN can be too wide as well as too narrow."], "caution": "The crystal's structure or ground state is in some doubt; see the notes after the results.", "values": {"formation_energy_with_its_atom_put_in_its_element_eV": 4.17, "the_same_with_no_atom_moved_eV": 4.23, "element_as": "ω-Ti (space group P6/mmm, lower in r²SCAN than its usual form)", "change_of_net_moment_muB": 2.0}, "structure": {"cell": {"a": 5.905}, "sites": [["Ti", "4a", 0, 0, 0], ["Ni", "4c", 0.25, 0.25, 0.25], ["Sn", "4b", 0.5, 0.5, 0.5]], "relaxed_in": "r²SCAN", "starting_structure": "a calculated one from the Materials Project"}, "ground_state": {"method": "r²SCAN", "program": "dft", "energy_above_hull_meV_per_atom": 0, "magnetic_order": "none"}, "notes_on_the_results": {"notes": ["Relaxing moves the nearest atoms: 4 Ni by 0.03 Å outwards; 6 Sn by 0.02 Å inwards.", "The crystal's gap in r²SCAN is 0.54 eV, and the vacancy leaves 4.0 empty states in it, about 0.2 eV above the valence band.", "A learned potential (PET-OMat) gave DFT its first guess, and found no other low minimum by pushing the atoms around this vacancy.", "The remaining notes are on the crystal's structure and ground state.", "Learned potentials relaxed some other structures of this formula and put them higher, and DFT didn't calculate them, so one may still be lower."]}, "run_times": {"this_property": ["The learned potential PET-OMat, relaxations of a supercell with a vacancy (59 atoms, 1 defect position): 43 s on 16 vCPUs (AMD EPYC).", "r²SCAN relaxation in a fixed cell, 3 runs (2×2×2 k-mesh): from 17 s (60 atoms, 3 steps) to 37 s (59 atoms, spin-polarised, 4 steps) on 16 vCPUs (AMD EPYC), summing to 85 s.", "r²SCAN single point, 6 runs (59 atoms, spin-polarised): from 25 s to 3.2 min (both of those: 2×2×2 k-mesh) on 16 vCPUs (AMD EPYC), summing to 9.2 min.", "r²SCAN single point, 2 runs (3 atoms): 6 s (160 k-points) and 11 s (900 k-points) on 4 vCPUs (AMD EPYC).", "Together these used 3.0 vCPU-hours.", "Its runs, timed or not, include those on the perfect crystal, but not any shared ones behind its element's energy."]}}